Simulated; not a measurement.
{"formula": "Th2RhB10", "space_group": "Pbam", "property": "electric field gradients and quadrupole couplings", "method": {"name": "r²SCAN", "program": "dft", "known_error": "In our tests on 74 crystals, 83 quadrupole couplings of various elements lay typically 10% from the measured ones, and within 25% four times in five, though small ones can be far off."}, "notes": ["The gradients are for atoms at rest. Vzz is the tensor's principal value of largest size. A coupling is the size of eQVzz/h, for the isotope's tabulated quadrupole moment Q (Stone, IAEA, INDC(NDS)-0833, 2021). A site's number counts its element's sites in the structure's order.", "Spin–orbit coupling is left out, which can move the gradients at and beside Th. In our tests it moved some heavy elements' by next to nothing, and Bi's in Bi₂Se₃ by over half.", "We haven't compared a gradient at Th with measurement, so the known error doesn't cover it."], "caution": "Some of these results are doubtful; see the notes after them.", "structure": {"cell": {"a": 5.721, "b": 11.435, "c": 4.195}, "sites": [["Th", "4g", 0.2033, 0.364, 0], ["Rh", "2b", 0, 0, 0.5], ["B", "4h", 0.0533, 0.1924, 0.5], ["B", "4h", 0.1187, 0.543, 0.5], ["B", "4h", 0.1375, 0.6973, 0.5], ["B", "8i", 0.2165, 0.1187, 0.1983]], "relaxed_in": "r²SCAN", "starting_structure": "a calculated one from the Alexandria database"}, "values": {"sites": {"Th": {"Vzz_1e21_V_per_m2": 7.42, "asymmetry": 0.22, "isotope": "229Th", "quadrupole_coupling_size_MHz": 558, "highest_NQR_line_MHz": 166}, "Rh": {"Vzz_1e21_V_per_m2": 1.58, "asymmetry": 0.98}, "B1": {"Vzz_1e21_V_per_m2": -0.8, "asymmetry": 0.4, "Vzz_axis": "towards a neighbouring B", "isotope": "11B", "quadrupole_coupling_size_MHz": 0.787, "highest_NQR_line_MHz": 0.404}, "B2": {"Vzz_1e21_V_per_m2": -0.8, "asymmetry": 0.29, "Vzz_axis": "towards a neighbouring B", "isotope": "11B", "quadrupole_coupling_size_MHz": 0.782, "highest_NQR_line_MHz": 0.396}, "B3": {"Vzz_1e21_V_per_m2": -0.8, "asymmetry": 0.08, "Vzz_axis": "towards a neighbouring B", "isotope": "11B", "quadrupole_coupling_size_MHz": 0.789, "highest_NQR_line_MHz": 0.395}, "B4": {"Vzz_1e21_V_per_m2": -0.87, "asymmetry": 0.19, "Vzz_axis": "along c (towards a neighbouring B)", "isotope": "11B", "quadrupole_coupling_size_MHz": 0.852, "highest_NQR_line_MHz": 0.428}}}, "ground_state": {"method": "r²SCAN", "program": "dft", "energy_above_hull_meV_per_atom": 0, "magnetic_order": "none"}, "notes_on_the_results": {"notes": ["By Löwdin's projections, B1's p orbital along the axis of Vzz holds 0.89 electrons, and the two across it 0.83 each on average; B3's p orbital along the axis of Vzz holds 0.90 electrons, and the two across it 0.80 each on average; B4's p orbital along the axis of Vzz holds 0.89 electrons, and the two across it 0.82 each on average. These counts move charge from anions to cations, so they compare only between sites with like neighbours, and to about 0.03 electron. In our tests an imbalance of under 0.2 electron followed the gradient poorly.", "At Th and Rh, a coarser mesh of k-points may change the gradient by up to a quarter, or by 0.04 × 10²¹ V/m² where it is small.", "Where the asymmetry is near 1, Vzz's sign and axis say little."]}, "run_times": {"this_property": ["r²SCAN single point with electric field gradients, 2 runs (26 atoms): 13 s (180 k-points) and 20 s (378 k-points) on 16 vCPUs (Intel Xeon).", "r²SCAN single point (26 atoms, 324 k-points): 25 s on 16 vCPUs (Intel Xeon).", "Together these used 15 vCPU-minutes."]}}